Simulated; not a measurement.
{"formula": "Fe4Rh5In", "space_group": "P4/mmm", "property": "plasma frequency and Fermi velocity", "method": {"name": "r²SCAN", "program": "The DFT code and BoltzTraP2 26.3.1", "known_error": "In our tests on 28 metals, its plasma frequencies missed the measured ones by 13% in the median and were mostly too high, most of all in the magnets Fe and FeSn, at 1.7 and 2.6 times the measured."}, "notes": ["BoltzTraP2 interpolated the bands from 544 irreducible k-points. The sums over the Fermi surface are at 300 K, without spin–orbit coupling. The plasma frequency is Drude's, unscreened. All electrons are taken to have one mean free path λ, which isn't calculated. Correlations that make electrons heavier are left out.", "These are the figures of the magnetic order that is given, and can change much with that order.", "The remaining notes are on the crystal's structure and ground state.", "r²SCAN puts the magnetic metals Cr, Fe and Co too low in energy beside many of their compounds, so one that has been made can seem unstable, most of all where that element is among its competing phases.", "r²SCAN can give a metal moments that are too large, or that the real one lacks, and can choose the wrong order."], "caution": "The crystal's structure or ground state is in some doubt; see the notes after the results.", "values": {"plasma_frequency_eV": 3.17, "rms_fermi_velocity_1e5_m_per_s": 3.04, "resistivity_times_mean_free_path_1e-16_ohm_m2": 19.1, "lowest_plasma_frequency_eV": 0.49, "highest_plasma_frequency_eV": 3.87, "resistivity_times_mean_free_path_along_best_axis_1e-16_ohm_m2": 12.9, "resistivity_times_mean_free_path_along_worst_axis_1e-16_ohm_m2": 460}, "structure": {"cell": {"a": 3.004, "c": 15.577}, "sites": [["Fe", "2g", 0, 0, 0.096], ["Fe", "2g", 0, 0, 0.2893], ["Rh", "1c", 0.5, 0.5, 0], ["Rh", "2h", 0.5, 0.5, 0.1913], ["Rh", "2h", 0.5, 0.5, 0.3801], ["In", "1b", 0, 0, 0.5]], "relaxed_in": "r²SCAN", "starting_structure": "a calculated one from the Alexandria database"}, "ground_state": {"method": "r²SCAN", "program": "dft", "energy_above_hull_meV_per_atom": 3, "magnetic_order": "antiferromagnetic"}, "notes_on_the_results": {"notes": ["The plasma frequency is 3.87 eV in the ab plane and 0.49 along c, with a root mean square of 3.17. On their own k-mesh, these sums have 0.59 states per eV and atom at the Fermi level.", "The resistivity times λ is 12.9 × 10⁻¹⁶ Ω m² in the ab plane and 460 along c, with a harmonic mean of 19.1.", "The remaining notes are on the crystal's structure and ground state.", "The ground state leaves out spin–orbit coupling, which is strong on Rh, and can change or remove the moments, and with them the order and any gap."]}, "run_times": {"this_property": ["r²SCAN single point with band energies, 12 runs (20 atoms, 338 k-points, spin-polarised): from 36 s (bands at 42 k-points) to 3.6 min (bands at 160 k-points) on 16 vCPUs, summing to 17 min.", "BoltzTraP2, band interpolation and Boltzmann transport, 4 runs (20 atoms): from 7 s (36 bands, 42 irreducible k-points) to 9 s (38 bands, 544 irreducible k-points) on 4 vCPUs (Intel Xeon), summing to 30 s.", "Together these used 4.6 vCPU-hours."]}}